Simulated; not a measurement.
{"formula": "CrTe2", "space_group": "Cmce", "property": "optical response and colour of a metal", "method": {"name": "r²SCAN+rVV10", "program": "dft", "known_error": "In our tests on 21 metals, its reflectance near 633 nm missed the measured one by 4 percentage points in the median, but by 19 to 28 in copper, TiN and AuAl₂, and in an earlier test by 38 in VN."}, "notes": ["The spectrum is that of independent particles, without local fields or spin–orbit coupling. The free electrons' damping isn't calculated, but taken as 0.1 eV. The transitions between bands are smeared by 0.1 eV, and their lifetimes, which would smooth peaks and dips, are left out.", "A reflectance is a flat surface's at normal incidence, and the colour is that of its mirror reflection in daylight. They and ε are means over polarisations. The film is free-standing and has that mean ε, and the sunlight is AM1.5G. The sphere is far smaller than the wavelength, and a value for a range is a mean over photon energy. The dip is the lowest clear local minimum from 390 to 750 nm, and its place is only rough.", "These are the figures of the magnetic order that is given, and can change much with that order. The plasma energy and colour can be far off if the moments are false. Local fields would change ε most for light polarised perpendicular to its layers.", "The lowest plasmon is taken as the first energy at which ε₁ rises through zero with an ε₂ under 2, or under 5 if that zero is sharp. The strongest peak of energy loss can lie far higher. Over 8 eV ε₁ often grazes zero, so the plasmon can be many eV wide, and another zero could have counted. Its energy hasn't been tested against measurement.", "The remaining notes are on the crystal's structure and ground state.", "r²SCAN+rVV10 can give a metal moments that are too large, or that the real one lacks, and can choose the wrong order.", "r²SCAN's large moments on Cr made several metals' volumes over 5% too large in our tests."], "caution": "The crystal's structure or ground state is in some doubt; see the notes after the results.", "values": {"unscreened_plasma_energy_of_free_electrons_eV": 3.86, "least_unscreened_plasma_energy_over_polarisations_eV": 2.92, "polarisation_of_plasmon_and_onset": "along a", "lowest_plasmon_eV": 17.7, "interband_onset_eV": null, "reflectance_percent": {"450 nm": 42, "550 nm": 36, "633 nm": 33, "650 nm": 33}, "permittivity_at_633_nm": {"ε1": 4.5, "ε2": 8.3}, "dip_in_reflectance": {"wavelength_nm": 600, "reflectance_percent": 32}, "interband_ε2": {"0.5 eV": 22, "0.75 eV": 18, "1 eV": 13, "1.25 eV": 11, "1.5 eV": 8.6, "2 eV": 7.9, "3 eV": 9.1, "5 eV": 6.0}, "colour_CIELAB": {"L*": 66, "a*": -3, "b*": -6, "C*": 7}, "sunlight_absorbed_by_an_opaque_piece_percent": 56, "daylight_through_a_10_nm_film_percent": 40, "width_of_hyperbolic_range_eV": 0.0, "absorption_of_a_small_sphere_in_water_um2_per_um3": {"400 to 700 nm": 16, "700 to 1350 nm": 11}, "mean_interband_ε2_from_800_to_2500_nm": 14}, "structure": {"cell": {"a": 3.831, "b": 6.601, "c": 12.615}, "sites": [["Cr", "4a", 0, 0, 0], ["Te", "8f", 0, 0.1663, 0.3769]], "relaxed_in": "r²SCAN+rVV10", "starting_structure": "a calculated one from the Alexandria database"}, "ground_state": {"method": "r²SCAN+rVV10", "program": "dft", "energy_above_hull_meV_per_atom": 33, "magnetic_order": "ferromagnetic", "kind_of_order_is_decided_in_this_method": false}, "notes_on_the_results": {"notes": ["The free electrons' plasma energy is 3.86 eV (4.5 along a, 4.0 along b and 2.9 along c). The plasmon is given for light polarised along a, where the crystal conducts best. That polarisation's ε₁ first rises through zero at 1.59 eV, but with an ε₂ of 8.8 that is too damped to count as a plasmon. The lowest zero that is sharp, or has little loss, is the plasmon at 17.70 eV.", "Up to 8 eV, the mean ε₂ of the transitions between bands has a local peak of 12 at 2.6 eV. For light polarised along a, the ε₂ of the transitions between bands is already over 1 at 0.3 eV, the lowest energy that is looked at, so no onset is given. A clear window, in which it stays under 1 just above the plasmon, is looked for only where the plasmon lies under 5 eV.", "At 633 nm, depending on the polarisation, it reflects 34% along a, 34% along b and 30% along c, a contrast of 4 points.", "Between 0.5 and 5 eV, a small sphere of it in water absorbs with its most prominent peak at 1.72 eV, where its cross-section for each volume is 13 μm² per μm³ and ε is 1.8 + 8.4i for the polarisation that absorbs most. By 5 eV that cross-section has risen further, to 71. The sphere's plasmon needs ε₁ near −3.5 and a small ε₂.", "From 3.73 eV to 4.96 eV, ε₁ is negative for one polarisation and positive for another, and that is the widest of several such stretches. But to count as hyperbolic it has to be larger in size than ε₂ in both, and no such range is 0.05 eV wide. Within that stretch it comes nearest at 4.28 eV, where ε is −1.0 + 7.3i along a, −1.2 + 7.9i along b and 2.0 + 8.6i along c.", "The remaining notes are on the crystal's structure and ground state.", "Another structure of this formula, one from the Materials Project in space group P-3m1, lies 15 meV per atom below the crystal.", "The magnetic order is undecided, since the lowest states are too close to rank with confidence."]}, "run_times": {"this_property": ["r²SCAN+rVV10 single point with independent-particle optics (6 atoms, 540 k-points, 270-point k-mesh for the optics, 105 bands, k·p interpolation between the k-points, spin-polarised): 72 s on 16 vCPUs (AMD EPYC)."]}}